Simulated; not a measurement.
{"formula": "YZr2Ti2", "space_group": "P4/mbm", "property": "optical response and colour of a metal", "method": {"name": "r²SCAN", "program": "dft", "known_error": "In our tests on 21 metals, its reflectance near 633 nm missed the measured one by 4 percentage points in the median, but by 19 to 28 in copper, TiN and AuAl₂, and in an earlier test by 38 in VN."}, "notes": ["The spectrum is that of independent particles, without local fields or spin–orbit coupling. The free electrons' damping isn't calculated, but taken as 0.1 eV. The transitions between bands are smeared by 0.1 eV, and their lifetimes, which would smooth peaks and dips, are left out.", "A reflectance is a flat surface's at normal incidence, and the colour is that of its mirror reflection in daylight. They and ε are means over polarisations. The film is free-standing and has that mean ε, and the sunlight is AM1.5G. The sphere is far smaller than the wavelength, and a value for a range is a mean over photon energy.", "These are the figures of the magnetic order that is given, and can change much with that order. The plasma energy and colour can be far off if the moments are false.", "The lowest plasmon is taken as the first energy at which ε₁ rises through zero with an ε₂ under 2, or under 5 if that zero is sharp. The strongest peak of energy loss can lie far higher. Over 8 eV ε₁ often grazes zero, so the plasmon can be many eV wide, and another zero could have counted. Its energy hasn't been tested against measurement."], "caution": "The crystal's structure or ground state is in some doubt; see the notes after the results.", "values": {"unscreened_plasma_energy_of_free_electrons_eV": 3.13, "least_unscreened_plasma_energy_over_polarisations_eV": 1.91, "polarisation_of_plasmon_and_onset": "along c", "lowest_plasmon_eV": 15.13, "interband_onset_eV": null, "reflectance_percent": {"450 nm": 58, "550 nm": 59, "633 nm": 59, "650 nm": 59}, "permittivity_at_633_nm": {"ε1": 1.0, "ε2": 28}, "interband_ε2": {"0.5 eV": 43, "0.75 eV": 35, "1 eV": 36, "1.25 eV": 37, "1.5 eV": 31, "2 eV": 27, "3 eV": 15, "5 eV": 6.9}, "colour_CIELAB": {"L*": 81, "a*": -1, "b*": 1, "C*": 1}, "sunlight_absorbed_by_an_opaque_piece_percent": 40, "daylight_through_a_10_nm_film_percent": 17, "width_of_hyperbolic_range_eV": 0.0, "absorption_of_a_small_sphere_in_water_um2_per_um3": {"400 to 700 nm": 13, "700 to 1350 nm": 4.0}, "mean_interband_ε2_from_800_to_2500_nm": 36}, "structure": {"cell": {"a": 8.207, "c": 3.393}, "sites": [["Y", "2a", 0, 0, 0], ["Zr", "4h", 0.168, 0.668, 0.5], ["Ti", "4g", 0.3784, 0.8784, 0]], "relaxed_in": "r²SCAN", "starting_structure": "a calculated one from the Alexandria database"}, "ground_state": {"method": "r²SCAN", "program": "dft", "energy_above_hull_meV_per_atom": 120, "magnetic_order": "antiferromagnetic"}, "notes_on_the_results": {"notes": ["The free electrons' plasma energy is 3.13 eV (1.9 across c and 4.7 along c). The plasmon is given for light polarised along c, where the crystal conducts best. That polarisation's ε₁ first rises through zero at 0.84 eV, but with an ε₂ of 30 that is too damped to count as a plasmon. The lowest zero that is sharp, or has little loss, is the plasmon at 15.13 eV.", "For light polarised along c, the ε₂ of the transitions between bands is already over 1 at 0.3 eV, the lowest energy that is looked at, so no onset is given. A clear window, in which it stays under 1 just above the plasmon, is looked for only where the plasmon lies under 5 eV.", "At 633 nm, by axis, ε is 3.6 + 31i across c and −4.0 + 22i along c.", "The absorption of a small sphere of it in water has no strong, clear peak between 0.5 and 5 eV, but rises to 74 μm² per μm³ by 5 eV. The sphere's plasmon needs ε₁ near −3.5 and a small ε₂.", "From 1.34 eV to 2.10 eV, ε₁ is negative for one polarisation and positive for another, and that is the widest of several such stretches. But to count as hyperbolic it has to be larger in size than ε₂ in both, and no such range is 0.05 eV wide. Within that stretch it comes nearest at 1.72 eV, where ε is 8.0 + 27i across c and −6.5 + 26i along c.", "The remaining notes are on the crystal's structure and ground state.", "DFT often gives a metal weak moments that the real one lacks, so this one's may not be real."]}, "run_times": {"this_property": ["r²SCAN single point with independent-particle optics (10 atoms, 400 k-points, 200-point k-mesh for the optics, 177 bands, k·p interpolation between the k-points, spin-polarised): 1.8 min on 16 vCPUs (Intel Xeon)."]}}